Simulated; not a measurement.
{"formula": "CuCrO3", "space_group": "P-1", "property": "magnetic ordering temperature, exchange couplings and magnons", "method": {"name": "r²SCAN linear response, with a classical Monte Carlo", "program": "The DFT code and UppASD 6.0.2", "known_error": "On insulators it came within a fifth of the measured ordering temperature for 10 of 16 in our first test, but within a quarter for only 3 of 11 in a second, where it gave 0.5 to 5 times the measured one."}, "notes": ["These values belong to the calculated collinear order, which may well not be the real one, and another order would have others.", "The spins are turned slightly, with all the electrons free to relax, and the energy is mapped on E = −Σ J e·e over pairs of unit vectors, so a positive J favours parallel spins.", "The response is on a k-mesh of 1,071 points, with 112 empty bands and a smearing of 0.1 eV.", "The response leaves out the U with which the crystal was relaxed.", "The Curie–Weiss temperature is much rougher than an ordering temperature, and can have the wrong sign where couplings compete.", "An element's sites are numbered as they come in the structure.", "The remaining notes are on the crystal's structure and ground state.", "In our tests on ten oxides and oxychlorides of divalent Cu, the gap in r²SCAN with a U missed measured ones by 0.4 eV on average, and was from 1.0 too narrow to 0.4 too wide.", "r²SCAN+U can choose the wrong magnetic order, or give one to a crystal that really has none."], "caution": "Some of these results are doubtful; see the notes after them.", "structure": {"cell": {"a": 2.97, "b": 5.472, "c": 6.975, "alpha": 69.21, "beta": 72.76, "gamma": 79.63}, "sites": [["Cu", "2i", 0.2241, 0.307, 0.1609], ["Cr", "2i", 0.2276, 0.289, 0.6789], ["O", "2i", 0.062, 0.6914, 0.0567], ["O", "2i", 0.2604, 0.9309, 0.2947], ["O", "2i", 0.3538, 0.428, 0.378]], "relaxed_in": "r²SCAN+U (U = 3 eV on Cu and 1 eV on Cr)", "starting_structure": "a calculated one from the Alexandria database"}, "values": {"curie_temperature_K": null}, "ground_state": {"method": "r²SCAN+U", "program": "dft", "energy_above_hull_meV_per_atom": 85, "magnetic_order": "ferrimagnetic", "kind_of_order_is_decided_in_this_method": false}, "notes_on_the_results": {"notes": ["Since this calculation closes the gap, none of the figures below is given as a value.", "In this calculation it is a metal, although the ground state has a gap, so what follows are a metal's couplings and may be far from the insulator's. Its spins are Cr 1.00 μB, with what they induce around them. The moments on Cu (0.61 μB), O1 (0.21 μB) and O2 (0.14 μB) count as induced, and not as spins.", "The chief couplings in meV, each with the first atom's number of such neighbours: Cr–Cr +27.1 (2 at 2.97 Å), +13.7 (1 at 3.01 Å), +3.2 (1 at 3.19 Å), +5.2 (1 at 4.45 Å), +7.6 (1 at 4.50 Å), +3.5 (1 at 5.47 Å), +2.1 (2 at 5.47 Å), +3.9 (2 at 5.74 Å). They are chosen by strength, number and nearness, and the strongest left out is Cr–Cr +4.4 (1 at 5.01 Å).", "All of one atom's couplings add up to: Cr +124 meV. The model fades them out between 7 and 14 Å, and each sum is of the faded ones, though the chief couplings are given whole.", "In the model this order is stable against every small turn, so no spiral, canting or other order lies lower.", "In a classical Monte Carlo (UppASD) it orders at 371 K, against 479 K in mean field. Moments this small change their size as they turn, which the model leaves out, so the temperatures may be wrong by a factor of two or more. The Curie–Weiss temperature is +479 K.", "Magnons, by UppASD's linear spin-wave theory without anisotropy: their band is 393 meV wide, and the stiffness D of ħω = Dq² is 747 meV Å², the geometric mean of three principal values that run from 580 to 940. That is an exchange stiffness A of 5.9 pJ/m. The higher magnons would be broadened by the electrons' spin flips. The model holds these small moments at a fixed size, so its magnons may be far off.", "The remaining notes are on the crystal's structure and ground state.", "Another structure of this formula, one from Alexandria in space group R-3, lies 16 meV per atom below the crystal.", "The magnetic order is undecided, since the lowest states are too close to rank with confidence."]}, "run_times": {"this_property": ["r²SCAN single point (10 atoms, 168 k-points, spin-polarised, light settings): 24 s on 16 vCPUs (Intel Xeon).", "r²SCAN single point with exchange couplings (10 atoms, 1,071 k-points, spin-polarised): 3.6 h on 16 vCPUs (Intel Xeon).", "UppASD, classical Heisenberg Monte Carlo temperature scan with the model's ground state and spin waves (2 spins and 225 couplings per cell, supercells of some thousands of spins): 25 s on 16 vCPUs (AMD EPYC).", "Together these used 57 vCPU-hours."]}}